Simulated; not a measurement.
{"title": "ZnF₂ leaving (*F)(*O)₃ZnF, on bare wurtzite ZnO(10-10) (after 2 HF)", "sort": "desorption of a product", "process": "chemical etching, by neutral molecules or atoms in a vacuum, with no ions, light or solvent", "equation": "(*F)(*O)₃ZnF → the surface without it + ZnF₂(g)", "notation": "A star marks an atom that is bound to the rest of the solid, a dot a dangling bond, and (g) one molecule or atom in the gas.", "surface": "bare wurtzite ZnO(10-10). The surface had already been through *Zn + *O + HF(g) → *Zn–F + *O–H. Then came *ZnF + *O + HF(g) → *ZnF–F + *O–H. Each earlier step gave the lowest such product that a search found, whatever its barrier.", "series": [{"series": "A surface atom desorbs with its end groups (the earlier steps: 2 × HF on one cation; what leaves with it: F₂)", "what_changes": "the surface and its site", "here": "bare wurtzite ZnO(10-10); Zn"}, {"series": "A surface atom desorbs with its end groups (the surface: bare wurtzite ZnO(10-10); the earlier steps: 2 × HX on one Zn; what leaves with it: X₂; the atom: Zn)", "what_changes": "the halogen X", "here": "F"}], "method": {"slab": "The slab was cut from the bulk crystal, with 4 bilayers, of which the lowest 2 are held. Its back is bare and relaxed. For this record DFT relaxed all but the 64 held atoms of the slab's 132 (Zn₆₄H₂O₆₄F₂), in a periodic cell of 12.90 by 10.39 Å at 90° (1.34 nm²) that is 25 Å high. The cell's sides and the held atoms' places were set beforehand, with our DFT code, another plane-wave PAW code.", "dft": "Plane-wave PAW DFT in VASP 6.6.1, with a cutoff of 500 eV, the Γ point alone, Gaussian smearing of 0.01 eV and a dipole correction. Each gas is one molecule in a box, at the same cutoff. The PAW datasets are VASP's F_GW_new, H_GW, O_GW_new and Zn_GW, whose projectors are applied in real space on slabs. Structures were converged on r²SCAN+rVV10's own forces, to 0.03 eV/Å unless a doubt says otherwise, by our optimiser, in which a learned potential only chooses the next point. Each energy is then a single point from a fresh start, with its total moment held at a whole number. Where a closed shell on a slab had orbitals that polarise easily, or a narrow gap, a start with opposed moments was tried too, and a triplet if that won, if the gap was narrow or, in r²SCAN+rVV10, if one atom had filled and empty levels close together. A molecule with a small gap was tried at other total moments. Other methods began from r²SCAN+rVV10's moments, and on a slab kept an open shell's total. The lowest state is given, and that search can miss a lower one. The values in HSE06-D3(BJ), rev-vdW-DF2 and RPBE are such single points on r²SCAN+rVV10's structures, and not those methods' own minima or saddles. RPBE has no dispersion term, so can put a state that dispersion binds, as it does a large adsorbed molecule, far too high. Short launches in RPBE start each run, seed its spins, and print the charges of r²SCAN+rVV10's orbitals, which they then hold still. Their energies and forces, of which VASP can warn, aren't used. HSE06's exact exchange is on VASP's coarser grid (PRECFOCK = Fast), which by an estimate puts about 1% of such cases off by 0.02 to 0.05 eV, or over 10% of a small value.", "search": "Paths were searched with the potential PET-MAD (PET-MAD-S 1.6, learned from r²SCAN without spin), with D3(BJ) added. From 1 choice of reacting atoms it relaxed 111 poses with the bonds half made, tried to climb from 5 of them to saddles, and drove the bonds from 10 other starts, and found 11 paths, repeats included. 3 of the lowest paths were then tried in DFT. The record gives the lowest, preferring those without side reactions. Each saddle has a negative curvature in DFT, and was followed down on both sides. A lower path, or another reaction altogether, may exist. Beside those counts, a second search from 23 new starts, with another learned potential, offered DFT two further paths.", "zero_point_terms": "They are harmonic, from the vibrations of 17 atoms at and around the reacting bonds, with all the others held. DFT's are from central differences of 0.03 Å, which soften the turning of an X–H, so that a free H₂'s or HF's reads up to about 200i cm⁻¹. "}, "known_errors": ["This sort of step hasn't been checked against measurements. Where 17 saddles from the same search were set against experiments, mostly for small molecules on silicon and metals, r²SCAN+rVV10's energy from the gas was off by 0.38 eV on average (70% of their mean size), and too low in 16. These checks, and any counts of repeated searches, are from calculations in our DFT code, another code. The quickest 26 of 28 steps that were searched afresh in both codes had the same sort of outcome, though in one a search found only a part of the path. Their r²SCAN+rVV10 barriers and other energies differed by a mean 0.018 eV (under 2%), and by at most 0.05 eV but for two reaction energies (0.13 and 0.28 eV), whose searches probably found different products. The other 2 weren't compared.", "In a random 44 steps with a whole barrier, a harder search from another seed moved that by a mean 0.04 eV (3%), and lowered no highest saddle by over 0.05 eV, but in two it found only a barrier 0.3 or 0.5 eV (5 or 48%) higher. Of eight with a partial or stray path, it lowered one by 1.05 eV (75% of those barriers' mean). Of 11 with no barrier, it gave a saddle in one. ", "Energies are electronic ones, extrapolated to no smearing, with no zero-point, thermal or entropy terms and no spin–orbit coupling. They hold for this slab and coverage, and the slab's size wasn't varied for this case.", "A surface that earlier steps prepared may not be in its lowest form. "], "doubts": ["Some of these results are doubtful; see the notes after them."], "reacting_bonds": {"mechanism_searched": "The reacting Zn atom and its F₂ are drawn away from every atom that holds them. They may rest on others before they desorb.", "site_and_mechanism": "directly", "bonds_to_break": ["Zn113–O105", "Zn113–O107", "Zn113–O121", "F131–Zn119"]}, "outcome": "Two saddles were found on the path. The step's largest rise is from the surface before the step to the products apart. The group first moves to another site (Zn113–O128 and Zn120–F129 formed), so the saddles are those of that move, and not of its leaving.", "values": [{"quantity": "barrier, for a move to another site", "definition": "The energy of saddle 2 less that of the surface before the step. It's the path's largest rise from a minimum to a later saddle. The path itself starts 0.11 eV above the latter, and no barrier between those two was calculated.", "eV": {"r²SCAN+rVV10": 2.39, "HSE06-D3(BJ)": 2.56, "rev-vdW-DF2": 2.3, "RPBE": 2.11}, "agreement": "The slab's 3 methods with dispersion span 0.26 eV, or 11% of r²SCAN+rVV10's value.", "zero_point_term_to_add_eV": {"r²SCAN+rVV10": -0.01}}, {"quantity": "reverse barrier, for a move to another site", "definition": "The energy of saddle 2 less that of the path's end. It's the largest such rise on the way back from the path's end.", "eV": {"r²SCAN+rVV10": 0.64, "HSE06-D3(BJ)": 0.73, "rev-vdW-DF2": 0.69, "RPBE": 0.82}, "agreement": "The slab's 3 methods with dispersion span 0.09 eV, or 14% of r²SCAN+rVV10's value.", "zero_point_term_to_add_eV": {"r²SCAN+rVV10": 0.0}}, {"quantity": "largest rise", "definition": "Each method's own largest rise from one state to a later one, between the reactants and the products, among the states that it calculated. In r²SCAN+rVV10 it's from the surface before the step to the products apart. In r²SCAN+rVV10 its surface after the step lies 0.54 eV above the lowest product found, so a better way to the gas may need up to that much less.", "eV": {"r²SCAN+rVV10": 3.68, "HSE06-D3(BJ)": 3.56, "rev-vdW-DF2": 3.02, "RPBE": 2.11}, "agreement": "The slab's 3 methods with dispersion span 0.66 eV, or 18% of r²SCAN+rVV10's value.", "zero_point_term_to_add_eV": {"r²SCAN+rVV10": -0.04}}, {"quantity": "reaction energy", "definition": "The energy of the products apart less that of the surface before the step. It's negative where the step releases energy. The surface after is the lowest of 2 relaxed forms.", "eV": {"r²SCAN+rVV10": 3.68, "HSE06-D3(BJ)": 3.56, "rev-vdW-DF2": 3.02, "RPBE": 1.95}, "agreement": "The slab's 3 methods with dispersion agree on the sign, and span 0.66 eV, or 18% of r²SCAN+rVV10's value. RPBE, without dispersion, has the same sign as r²SCAN+rVV10.", "zero_point_term_to_add_eV": {"r²SCAN+rVV10": -0.04}}, {"quantity": "reaction energy to the lowest product found", "definition": "The same equation's energy, to the lowest product found, which another step's search on this surface had reached in another program, and DFT relaxed again here. No path to that product was calculated. This case's series take this value. Its route or site: directly. In it O105 is bonded to Zn119, Zn98 and Zn81; O107 is bonded to Zn115, Zn100 and Zn83; Zn119 is bonded to O105, O127 and O111; O121 is bonded to H132, Zn99, Zn97 and Zn114. The lowest product also has Zn114–O121 formed, which its energy includes. In the lowest product the surface's protons have also moved (H132 from O127 to O121).", "eV": {"r²SCAN+rVV10": 3.14, "HSE06-D3(BJ)": 2.97, "rev-vdW-DF2": 2.53, "RPBE": 1.49}, "agreement": "The slab's 3 methods with dispersion agree on the sign, and span 0.61 eV, or 19% of r²SCAN+rVV10's value. RPBE, without dispersion, has the same sign as r²SCAN+rVV10."}, {"quantity": "reaction energy before anything leaves, for a move to another site", "definition": "The energy of the path's end less that of the surface before the step.", "eV": {"r²SCAN+rVV10": 1.75, "HSE06-D3(BJ)": 1.84, "rev-vdW-DF2": 1.61, "RPBE": 1.29}, "agreement": "The slab's 3 methods with dispersion agree on the sign, and span 0.23 eV, or 13% of r²SCAN+rVV10's value. RPBE, without dispersion, has the same sign as r²SCAN+rVV10.", "zero_point_term_to_add_eV": {"r²SCAN+rVV10": -0.01}}, {"quantity": "desorption energy of what leaves", "definition": "The energy of the products apart less that of the path's end. It includes the surface's relaxation afterwards, and no barrier to it was searched for. In r²SCAN+rVV10 its surface after the step lies 0.54 eV above the lowest product found, so a better way to the gas may need up to that much less.", "eV": {"r²SCAN+rVV10": 1.93, "HSE06-D3(BJ)": 1.72, "rev-vdW-DF2": 1.41, "RPBE": 0.67}, "agreement": "The slab's 3 methods with dispersion agree on the sign, and span 0.52 eV, or 27% of r²SCAN+rVV10's value. RPBE, without dispersion, has the same sign as r²SCAN+rVV10.", "zero_point_term_to_add_eV": {"r²SCAN+rVV10": -0.03}}], "notes": ["Where two minima follow each other on the path, the saddle between them wasn't located. They can differ in conformation or in bonding."], "states": {"about": "All of these are r²SCAN+rVV10's, unless a key names another method. An atom's number is its place in the cell, and a bonded neighbour is any atom within about 1.3 times the sum of the covalent radii, which at a saddle can be a mere contact. Energies count from the surface before the step, with any arriving gas far away. An imaginary wavenumber is from DFT's curvature along a direction that the optimiser's model gave, so its size is roughly a lower limit. Stiff vibrations are the harmonic ones above 1300 cm⁻¹, of the atoms around the reacting bonds alone. A slab's gap and edges are those of the whole thin slab at its k-points, surface states and underside included, so they aren't the material's own. Where a molecule has no bound empty level, its LUMO is a state of its box. The dipole is the whole cell's, and is positive where its positive end is on top. Bader's charges are from VASP's smooth valence density, in basins that critic2 found, and in tests lay up to 0.23 e from those of our DFT code (about 6% of Si's, and 10% of H's). ", "in_order": [{"state": "the surface before the step", "is": "a minimum", "energy_eV": 0.0, "lengths_Å": {"Zn113–O105": 2.06, "Zn113–O107": 2.28, "Zn113–O121": 1.91, "F131–Zn119": 1.88}, "stiff_vibrations_per_cm": [3721], "bonded_neighbours_Å": {"O105": "Zn98 1.92, Zn81 1.92, Zn119 1.96, Zn113 2.06", "O107": "Zn115 1.89, Zn100 1.92, Zn83 1.95, Zn113 2.28", "Zn113": "F129 1.91, F131 2.22, O121 1.91, O105 2.06, O107 2.28", "Zn119": "F131 1.88, O111 1.92, O105 1.96, O127 2.10", "O121": "Zn97 1.87, Zn99 1.89, Zn113 1.91", "F131": "Zn119 1.88, Zn113 2.22"}, "bader_charges_e": {"O105": -1.26, "O107": -1.24, "Zn113": 1.37, "Zn119": 1.32, "O121": -1.23, "F131": -0.76}, "gap_eV": {"r²SCAN+rVV10": 1.26, "HSE06-D3(BJ)": 2.55}, "band_edges_from_the_vacuum_eV": {"r²SCAN+rVV10": {"highest_filled": -6.32, "lowest_empty": -5.06}, "HSE06-D3(BJ)": {"highest_filled": -7.17, "lowest_empty": -4.62}}, "dipole_e_Å": -0.31}, {"state": "the path's start", "is": "a minimum", "energy_eV": 0.11, "lengths_Å": {"Zn113–O105": 2.1, "Zn113–O107": 2.15, "Zn113–O121": 1.95, "F131–Zn119": 1.93}, "other_bonds_since_the_reactants": "Zn115–F129 formed"}, {"state": "saddle 1", "is": "a saddle", "energy_eV": 1.54, "lengths_Å": {"Zn113–O105": 4.14, "Zn113–O107": 4.61, "Zn113–O121": 1.88, "F131–Zn119": 3.94}, "stiff_vibrations_per_cm": [2795], "bonded_neighbours_Å": {"O105": "Zn119 1.83, Zn98 1.91, Zn81 1.93", "O107": "Zn115 1.85, Zn100 1.89, Zn83 1.92", "Zn113": "F129 1.76, F131 1.93, O121 1.88", "Zn119": "O105 1.83, O111 1.89, O127 1.95", "O121": "Zn113 1.88, Zn97 1.96, Zn99 1.97, Zn114 2.07", "F131": "Zn113 1.93"}, "bader_charges_e": {"O105": -1.21, "O107": -1.22, "Zn113": 1.33, "Zn119": 1.23, "O121": -1.24, "F131": -0.78}, "gap_eV": {"r²SCAN+rVV10": 1.25, "HSE06-D3(BJ)": 2.53}, "dipole_e_Å": -0.42, "other_bonds_since_the_reactants": "Zn114–O121 formed"}, {"state": "intermediate 1", "is": "a minimum", "energy_eV": 0.98, "lengths_Å": {"Zn113–O105": 4.53, "Zn113–O107": 5.14, "Zn113–O121": 1.84, "F131–Zn119": 6.07}, "other_bonds_since_the_reactants": "Zn114–F131 formed"}, {"state": "intermediate 2", "is": "a minimum", "energy_eV": 0.91, "lengths_Å": {"Zn113–O105": 4.79, "Zn113–O107": 5.36, "Zn113–O121": 1.83, "F131–Zn119": 6.38}, "other_bonds_since_the_reactants": "Zn114–F131 and Zn120–F129 formed"}, {"state": "saddle 2", "is": "a saddle", "energy_eV": 2.39, "lengths_Å": {"Zn113–O105": 5.23, "Zn113–O107": 6.29, "Zn113–O121": 3.06, "F131–Zn119": 6.22}, "stiff_vibrations_per_cm": [3646], "bonded_neighbours_Å": {"O105": "Zn119 1.82, Zn98 1.92, Zn81 1.93", "O107": "Zn115 1.85, Zn100 1.88, Zn83 1.91", "Zn113": "F131 1.80, F129 1.82, O106 2.20", "Zn119": "O105 1.82, O111 1.90, O127 1.96", "O121": "Zn97 1.86, Zn99 1.92, Zn114 1.98", "F131": "Zn113 1.80, Zn114 2.26"}, "bader_charges_e": {"O105": -1.2, "O107": -1.22, "Zn113": 1.33, "Zn119": 1.23, "O121": -1.2, "F131": -0.71}, "gap_eV": {"r²SCAN+rVV10": 1.25, "HSE06-D3(BJ)": 2.53}, "dipole_e_Å": 0.04, "other_bonds_since_the_reactants": "O106–Zn113, Zn114–O121, Zn114–F131 and Zn120–F129 formed"}, {"state": "the path's end", "is": "a minimum", "energy_eV": 1.75, "lengths_Å": {"Zn113–O105": 4.4, "Zn113–O107": 5.85, "Zn113–O121": 4.25, "F131–Zn119": 6.02}, "stiff_vibrations_per_cm": [3692], "bonded_neighbours_Å": {"O105": "Zn119 1.82, Zn98 1.90, Zn81 1.94", "O107": "Zn115 1.85, Zn100 1.89, Zn83 1.92", "Zn113": "F131 1.82, F129 1.93, O128 1.89", "Zn119": "O105 1.82, O111 1.90, O127 1.95", "O121": "Zn97 1.86, Zn99 1.91, Zn114 1.98", "F131": "Zn113 1.82, Zn114 2.25"}, "bader_charges_e": {"O105": -1.21, "O107": -1.22, "Zn113": 1.32, "Zn119": 1.23, "O121": -1.19, "F131": -0.73}, "gap_eV": {"r²SCAN+rVV10": 1.23, "HSE06-D3(BJ)": 2.51}, "dipole_e_Å": 0.2, "other_bonds_since_the_reactants": "Zn113–O128, Zn114–O121, Zn114–F131 and Zn120–F129 formed"}, {"state": "the surface after the step", "is": "a minimum", "stiff_vibrations_per_cm": [3768], "bonded_neighbours_Å": {"O105": "Zn119 1.82, Zn98 1.92, Zn81 1.94", "O107": "Zn115 1.85, Zn100 1.89, Zn83 1.92", "Zn119": "O105 1.82, O111 1.87, O127 2.00", "O121": "Zn97 1.88, Zn99 1.92, Zn114 1.96"}, "bader_charges_e": {"O105": -1.2, "O107": -1.21, "Zn119": 1.22, "O121": -1.2}, "gap_eV": {"r²SCAN+rVV10": 1.25, "HSE06-D3(BJ)": 2.52}, "band_edges_from_the_vacuum_eV": {"r²SCAN+rVV10": {"highest_filled": -5.4, "lowest_empty": -4.15}, "HSE06-D3(BJ)": {"highest_filled": -6.2, "lowest_empty": -3.68}}, "dipole_e_Å": 0.37, "other_bonds_since_the_reactants": "Zn114–O121 formed"}, {"state": "the leaving gas", "is": "a molecule of ZnF₂", "bonded_neighbours_Å": {"Zn113": "F129 1.72, F131 1.72", "F131": "Zn113 1.72"}, "bader_charges_e": {"Zn113": 1.33, "F131": -0.67}, "homo_lumo_gap_eV": {"r²SCAN+rVV10": 6.41, "HSE06-D3(BJ)": 7.89}}]}, "structures": {"about": "Positions in Å of the reacting groups and the atoms that hold them, with the vacuum along +z. The minima and saddles are r²SCAN+rVV10's. The slab is periodic in its plane, so two bonded atoms may be printed a cell apart.", "the path's start": "Zn81 0.04 2.58 12.45; Zn83 3.20 2.60 12.48; Zn97 0.08 5.09 14.36; Zn98 -0.01 0.08 14.38; Zn99 3.24 5.05 14.50; Zn100 3.32 0.07 14.42; O105 0.13 1.98 14.28; O106 -0.07 7.11 14.36; O107 3.10 1.95 14.27; O111 -3.14 2.02 14.50; Zn113 1.59 2.70 15.60; Zn114 1.61 7.69 14.95; Zn115 4.57 2.64 15.41; Zn119 -1.43 2.47 15.34; Zn120 -1.64 -2.35 14.94; O121 1.59 4.63 15.34; O127 -1.61 4.53 15.32; O128 -1.56 -0.56 15.31; F129 3.16 2.24 16.79; F131 -0.16 2.46 16.79", "saddle 1": "Zn81 0.06 2.52 12.54; Zn83 3.19 2.54 12.57; Zn97 0.04 5.18 14.34; Zn98 0.02 0.04 14.44; Zn99 3.28 5.13 14.51; Zn100 3.27 -0.02 14.45; O105 0.06 1.95 14.39; O106 -0.11 7.16 14.25; O107 3.22 1.87 14.36; O111 -3.25 1.97 14.39; Zn113 1.08 4.80 17.20; Zn114 1.61 7.45 15.10; Zn115 4.73 2.69 15.05; Zn119 -1.56 2.57 14.99; Zn120 -1.61 -2.38 15.05; O121 1.60 5.41 15.50; O127 -1.61 4.50 15.28; O128 -1.57 -0.56 15.35; F129 1.61 3.74 18.50; F131 -0.63 5.69 17.20", "saddle 2": "Zn81 0.07 2.54 12.55; Zn83 3.19 2.55 12.55; Zn97 0.14 5.19 14.42; Zn98 0.03 0.00 14.45; Zn99 3.22 5.09 14.60; Zn100 3.33 0.00 14.40; O105 0.02 1.92 14.38; O106 -0.16 7.25 14.48; O107 3.23 1.88 14.34; O111 -3.23 1.98 14.41; Zn113 -0.30 7.61 16.65; Zn114 1.80 7.43 15.21; Zn115 4.74 2.69 15.02; Zn119 -1.54 2.63 14.98; Zn120 -1.93 -2.39 14.81; O121 1.60 5.48 15.54; O127 -1.63 4.56 15.28; O128 -1.52 -0.67 15.42; F129 -1.95 6.85 16.79; F131 1.31 8.03 17.34", "the path's end": "Zn81 0.08 2.53 12.54; Zn83 3.19 2.56 12.56; Zn97 0.19 5.19 14.39; Zn98 0.08 0.01 14.40; Zn99 3.19 5.13 14.63; Zn100 3.33 -0.04 14.41; O105 -0.01 1.91 14.38; O106 -0.07 7.21 14.29; O107 3.23 1.85 14.34; O111 -3.21 1.96 14.42; Zn113 -0.71 8.75 16.89; Zn114 1.60 7.38 15.43; Zn115 4.73 2.69 15.01; Zn119 -1.55 2.70 14.96; Zn120 -1.77 -2.67 14.86; O121 1.57 5.40 15.62; O127 -1.63 4.63 15.28; O128 -1.49 -0.72 15.44; F129 -1.86 7.21 16.84; F131 0.94 8.19 17.42"}, "notes_on_the_results": {"doubts": ["By the path's start F129 has already moved by over 1 Å, with Zn115–F129 formed. No saddle was located for that, and one may lie higher."]}, "run_times": ["search for the lowest product with the learned potential PET-MAD and D3(BJ), 3 runs (130 to 132 atoms): 163 to 360 s each on 16 vCPUs (AMD EPYC).", "r²SCAN+rVV10 relaxation in VASP, with the learned potential PET-MAD choosing the steps, 10 runs (128 to 132 atoms): 527 to 1,728 s each on 32 vCPUs (AMD EPYC, Intel Xeon).", "r²SCAN+rVV10 single point in VASP, after a rough start in RPBE, 17 runs (128 to 132 atoms): 484 to 11,992 s each on 32 vCPUs (AMD EPYC, Intel Xeon).", "r²SCAN+rVV10 relaxation of a molecule in VASP, with the learned potential PET-MAD choosing the steps, 2 runs (2 to 3 atoms): 112 to 160 s each on 8 vCPUs (AMD EPYC).", "r²SCAN+rVV10 single point of a molecule in VASP, after a rough start in RPBE, 2 runs (2 to 3 atoms): 94 to 117 s each on 8 vCPUs (AMD EPYC).", "relaxations with the learned potential PET-MAD and D3(BJ) (132 atoms): 219 s on 8 vCPUs (AMD EPYC).", "search for the step's paths with the learned potential PET-MAD and D3(BJ) (132 atoms): 1,921 s on 16 vCPUs (AMD EPYC).", "starts for a second search with the learned potential PET-MAD and D3(BJ) (132 atoms): 132 s on 8 vCPUs (Intel Xeon).", "searches for saddles and their ends with a learned potential, and not DFT (132 atoms): 114 s on one shared H100.", "single points on a second search's paths with the learned potential PET-MAD and D3(BJ) (132 atoms): 72 s on 4 vCPUs (AMD EPYC).", "r²SCAN+rVV10 search for saddles and their ends in VASP, with the learned potential PET-MAD choosing the steps (132 atoms): 36,983 s on 32 vCPUs (Intel Xeon).", "rev-vdW-DF2 single point in VASP, after a rough start in RPBE, 6 runs (129 to 132 atoms): 734 to 2,660 s each on 16 vCPUs (AMD EPYC).", "RPBE single point in VASP, after a rough start in RPBE, 6 runs (129 to 132 atoms): 680 to 1,828 s each on 16 vCPUs (AMD EPYC, Intel Xeon).", "HSE06-D3(BJ) single point in VASP, after a rough start in RPBE, 6 runs (129 to 132 atoms): 1,200 to 3,187 s each on 32 vCPUs (AMD EPYC).", "rev-vdW-DF2 single point of a molecule in VASP, after a rough start in RPBE (3 atoms): 87 s on 8 vCPUs (AMD EPYC).", "RPBE single point of a molecule in VASP, after a rough start in RPBE (3 atoms): 43 s on 8 vCPUs (AMD EPYC).", "HSE06-D3(BJ) single point of a molecule in VASP, after a rough start in RPBE (3 atoms): 62 s on 8 vCPUs (AMD EPYC).", "r²SCAN+rVV10 force constants by finite differences in VASP, 5 runs (129 to 132 atoms): 19,146 to 32,667 s each on 32 vCPUs (AMD EPYC).", "r²SCAN+rVV10 force constants by finite differences in VASP (3 atoms): 881 s on 8 vCPUs (AMD EPYC)."]}